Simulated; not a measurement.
{"formula": "Cs2SnAs2O6", "space_group": "P-3m1", "property": "orbital make-up of the electronic states", "method": {"name": "r²SCAN, with Löwdin's projections of the states", "program": "our DFT code", "known_error": "In our tests on 61 crystals, our DFT code and VASP agreed within 0.05 eV on a centre and 1 point on a share nine times in ten, but another choice of orbitals often changes a share by 10 to 60% of itself, and typically moves a centre by 0.1 eV, or by 0.3 for an early metal's d and 0.7 for a metal's p."}, "notes": ["Our DFT code projects the states on free atoms' orbitals, made orthogonal by Löwdin's method, and our own script averages over energy, so counts and shares are approximate.", "A shell's centre is the mean energy of the middle 80% of its filled states, over all its element's atoms, and its marks are the means around their 10% and 90% points. Its count includes its share of the bonds, so a formally empty shell has one too.", "What a shell has below the lowest energy that is counted, as in the 2s bands of N, O and F, is left out, so its count can be short.", "Energies are from the valence-band top, and states are counted down to −12 eV, or −17 for Cs 5p, Sn 5s and As 4s. A shell may have gaps between its marks, so its centre is a mean and needn't be a level. Weight in a distant band can pull a mark far out, and the centre too.", "The shares of the highest filled and the lowest empty state are means over any states that are degenerate with them. Those within 0.3 eV can differ, since a flatter band nearby can outweigh that state.", "The rest of the states lies in shells that aren't named, such as most elements' outer s, or in no orbital, as between the atoms. Most metals' empty p shells aren't projected on, so their neighbours' counts and shares take in part of that weight.", "The empty d shell of Cs isn't projected on, so the other atoms' shares take in part of that weight.", "These states are calculated without spin–orbit coupling, which would split Cs 5p and Sn 5p.", "The remaining notes are on the crystal's structure and ground state.", "The gap in r²SCAN is typically 20 to 30% too narrow, by our tests."], "structure": {"cell": {"a": 5.618, "c": 7.396}, "sites": [["Cs", "2d", "1/3", "2/3", 0.3854], ["Sn", "1a", 0, 0, 0], ["As", "2d", "1/3", "2/3", 0.9366], ["O", "6i", 0.171, 0.829, 0.8247]], "relaxed_in": "r²SCAN", "starting_structure": "a calculated one, made by putting other elements into a structure from the Materials Project or the Crystallography Open Database and relaxing it with the learned potential PET-OMat"}, "values": {"filled_shells": {"Cs 5p": {"electrons_per_atom": 5.9, "centre_eV": -7.53, "lower_mark_eV": -8.2, "upper_mark_eV": -6.6}, "Sn 5s": {"electrons_per_atom": 0.7, "centre_eV": -7.04, "lower_mark_eV": -9.5, "upper_mark_eV": -5.7}, "Sn 5p": {"electrons_per_atom": 0.9, "centre_eV": -4.59, "lower_mark_eV": -7.1, "upper_mark_eV": -3.0}, "As 4s": {"electrons_per_atom": 1.3, "centre_eV": -6.83, "lower_mark_eV": -9.5, "upper_mark_eV": -0.2}, "As 4p": {"electrons_per_atom": 1.8, "centre_eV": -3.64, "lower_mark_eV": -6.4, "upper_mark_eV": -0.2}, "O 2p": {"electrons_per_atom": 5.0, "centre_eV": -2.86, "lower_mark_eV": -6.4, "upper_mark_eV": -1.0}}, "shares_within_0.3_eV_of_the_valence_band_top_percent": {"O 2p": 54, "As 4p": 22, "As 4s": 16, "the rest": 7}, "shares_within_0.3_eV_of_the_conduction_band_bottom_percent": {"Sn 5s": 40, "As 4p": 18, "O 2p": 14, "As 4s": 1, "the rest": 27}, "shares_of_the_highest_filled_state_percent": {"O 2p": 56, "As 4p": 22, "As 4s": 17, "the rest": 4}, "shares_of_the_lowest_empty_state_percent": {"Sn 5s": 42, "As 4p": 18, "O 2p": 14, "As 4s": 2, "the rest": 24}}, "ground_state": {"method": "r²SCAN", "program": "our DFT code", "energy_above_hull_meV_per_atom": 11, "magnetic_order": "none"}, "notes_on_the_results": {"notes": ["The highest energy at which Cs 5p holds most of the states is −6.93 eV, with no empty range between that and the next filled states."]}, "run_times": {"this_property": ["Our DFT code, r²SCAN single point with density of states (11 atoms, 100 k-points, 1,152-point k-mesh for the density of states): 17 s on 16 vCPUs (Intel Xeon)."]}}